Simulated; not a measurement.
{"formula": "CaMgTi2O6", "space_group": "R3", "property": "band gap under pressure", "method": {"name": "r²SCAN, from cells of slightly less and more volume with the shape and atoms relaxed, at 0 K", "program": "dft", "known_error": "In our tests of r²SCAN on nine mostly stiff crystals without moments, the gap's dE/d ln V was on average 1.0 eV from the measured one and its dE/dP 7 meV per GPa, though a soft crystal's error per GPa can be many times that."}, "notes": ["The remaining notes are on the crystal's structure and ground state.", "In a wide-gap oxide of Ti, V, Nb, Ta, Mo or W, the gap in r²SCAN is typically 0 to 15% below the measured edge of absorption, by our tests."], "caution": "Some of these results are doubtful; see the notes after them.", "values": {"gap_slope_with_pressure_meV_per_GPa": 5.0, "gap_slope_with_log_volume_eV": -0.77, "least_direct_gap_slope_with_log_volume_eV": -0.7, "hydrostatic_bulk_modulus_GPa": 155}, "structure": {"cell": {"a": 5.182, "c": 14.279}, "sites": [["Ca", "3a", 0, 0, 0], ["Mg", "3a", 0, 0, 0.2767], ["Ti", "3a", 0, 0, 0.487], ["Ti", "3a", 0, 0, 0.7812], ["O", "9b", 0.0156, 0.4181, 0.0527], ["O", "9b", 0.0248, 0.6805, 0.5417]], "relaxed_in": "r²SCAN", "starting_structure": "a calculated one, made by putting other elements into a structure from the Materials Project or the Crystallography Open Database and relaxing it with the learned potential PET-OMat"}, "ground_state": {"method": "r²SCAN", "program": "dft", "energy_above_hull_meV_per_atom": 33, "band_gap_eV": 4.0, "magnetic_order": "none"}, "notes_on_the_results": {"notes": ["With 2% less and more volume (steps of 0.02 in ln V), and the shape and atoms relaxed, the pressure changes by +3.23 and −2.97 GPa, which is a bulk modulus of 155 GPa. Each 1% of volume changes a by 0.25% and c by 0.50%.", "The r²SCAN gap changes by +16 meV when squeezed and by −15 meV when stretched, so dE/d ln V is −0.77 eV and dE/dP is 5.0 meV per GPa.", "The least direct gap changes by +14 meV when squeezed and by −14 meV when stretched, so its dE/d ln V is −0.70 eV and its dE/dP is 4.5 meV per GPa.", "A slope of under 1 eV in the volume is within the method's error, so even its sign is unsure."]}, "run_times": {"this_property": ["r²SCAN relaxation in a fixed cell, 5 runs (10 atoms, 7×7×7 k-mesh): from 6 s (1 step) to 15 s (5 steps) on 16 vCPUs (AMD EPYC), summing to 53 s.", "r²SCAN single point with band energies, 3 runs (10 atoms, 98 k-points, bands at 53 k-points): 10 to 11 s each on 4 vCPUs (AMD EPYC), summing to 31 s.", "Together these used 16 vCPU-minutes."]}}